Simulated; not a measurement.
{"formula": "Ti5Zn", "space_group": "P-62m", "property": "relaxed structure and formation energy", "method": {"name": "r²SCAN", "program": "dft", "known_error": "On alloys and other crystals with few anions or none in our tests, it missed measured formation enthalpies by 0.05 eV per atom and volumes by 1.5% on average. Its competing phases and elements may have used any of our builds. Put on one zero, their energies agreed within 0.13 meV per atom in nine of ten, but about one magnetic run in fifty ended in another state."}, "notes": ["A learned potential took the relaxation's first steps, and DFT finished it. No distortion of lower symmetry was looked for, except any that an order of spins or orbitals brings, so the crystal may be unstable against one.", "The hull is built from a list of measured and predicted phases of these elements, in the same method. Most of those were relaxed by a learned potential and then loosely by DFT, which in a few left the potential's cell as it was.", "In our tests the cohesive energies of 22 transition metals missed by 0.4 eV per atom on average, and a compound carries its elements' errors in proportion.", "The states at the Fermi level are averaged over about 0.1 eV.", "A label such as Ti1 counts that element's sites, in the structure's order.", "The formation energy is relative to ω-Ti (lower in r²SCAN than its usual form) and hcp Zn.", "Our list of phases has no other structure of this formula, so none was compared."], "caution": "Some of these results are doubtful; see the notes after them.", "structure": {"cell": {"a": 4.982, "c": 4.64}, "sites": [["Ti", "2c", "1/3", "2/3", 0], ["Ti", "3g", 0.3183, 0, 0.5], ["Zn", "1a", 0, 0, 0]], "relaxed_in": "r²SCAN", "before_relaxation": {"source": "a calculated one from the Open Quantum Materials Database", "space_group": "P-62m", "cell": {"a": 4.963, "c": 4.657}, "sites": [["Ti", "2c", "1/3", "2/3", 0], ["Ti", "3g", 0.3206, 0, 0.5], ["Zn", "1a", 0, 0, 0]]}}, "values": {"formation_energy_eV_per_atom": -0.033, "energy_above_hull_meV_per_atom": 57, "cohesive_energy_eV_per_atom": 4.18, "band_gap_eV": 0.0, "states_at_fermi_level_per_eV_per_atom": 0.49, "unenhanced_sommerfeld_coefficient_mJ_per_K2_per_mol_of_atoms": 1.15, "density_g_per_cm3": 5.07, "volume_Å3_per_atom": 16.62, "magnetic_order": "ferromagnetic", "kind_of_order_is_decided_in_this_method": false, "net_moment_μB_per_formula_unit": 0.07, "dimensions_of_bonding": 3, "is_polar": false, "nearest_neighbours_Å": {"Ti–Ti": 2.75, "Ti–Zn": 2.81}, "neighbours": {"Ti1": "9 Ti at 2.88 Å and 3 Zn at 2.88 Å [anticuboctahedron]", "Ti2": "10 Ti (2 at 2.75, 4 at 2.88 and 4 at 2.94 Å) and 2 Zn at 2.81 Å [anticuboctahedron]", "Zn": "12 Ti (6 at 2.81 and 6 at 2.88 Å) [anticuboctahedron]"}, "lowest_mixture_of_other_formulas": [{"formula": "Ti2Zn", "space_group": "I4/mmm", "share_of_atoms": 0.5, "formation_energy_eV_per_atom": -0.18, "structure_is_from": "the Materials Project"}, {"formula": "Ti", "share_of_atoms": 0.5}], "energy_above_that_mixture_meV_per_atom": 57}, "notes_on_the_results": {"notes": ["The relaxed crystal is itself among the listed phases, one from OQMD.", "The magnetic order is undecided, since the lowest states are too close to rank with confidence. DFT often gives a metal weak moments that the real one lacks, so this one's may not be real."]}, "run_times": {"relaxation_and_ground_state": ["The learned potential PET-MAD, first guess at the structure, which DFT may not use (6 atoms): 11 s on 4 vCPUs (AMD EPYC).", "r²SCAN single point, 13 runs: from 8 s (6 atoms, 392 k-points, light settings) to 2.3 min (12 atoms, 192 k-points, spin-polarised, light settings) on 4 vCPUs (Intel Xeon), summing to 7.4 min.", "r²SCAN relaxation (6 atoms, 8×8×8 k-mesh, 5 steps): 21 s on 4 vCPUs (Intel Xeon).", "r²SCAN single point with band energies (6 atoms, 1,100 k-points, bands at 188 k-points, spin-polarised): 12 s on 16 vCPUs (AMD EPYC).", "Together these used 35 vCPU-minutes."]}}